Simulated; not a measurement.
{"material": "amorphous SiO₂/largely crystalline HfO₂ with an oxide layer of 75% Dy and 25% Nb", "family": "dipole layers between amorphous silica and largely crystalline hafnia", "design": {"dopant": "Dy", "codopant": "Nb", "share": 25}, "added_cations_1e14_per_cm2": {"Dy": 5.44, "Nb": 1.81}, "method": "Learned potentials made this structure. NEP89 quenched the two films, and PET-MAD relaxed them, and then, with every mass set to 25 u, melted the middle of the stack at 5000 K, held it at 3200 K for 4.5 ps, cooled it to 1400 K in 9 ps and then to 100 K, and relaxed it. r²SCAN in our DFT code at 500 eV (PAW, Γ point, dipole correction) then relaxed it for up to 12 steps, towards 0.12 eV/Å. Atoms tagged 0 stayed where the potentials put them, and those tagged 2 moved as one body. The undoped stacks' and crystalline oxides' values were calculated beforehand in our DFT code, with the same PAW files. A threshold shift is the vacuum step of a blank, which is the same stack with a layer of HfO₂, less this stack's. The learned potential is poor for open 4f shells, so it melted Y in place of Dy, and only the DFT relaxation tells the two apart. There Dy is trivalent, with its 4f electrons held in the core, so their levels are left out of the gap.", "check_against_measurements": "This method missed its check: for six elements, differences between mean shifts were 0.32 V off, where 0.25 was allowed and predicting no change gives 0.44. That supports a large change's direction, and not its size. The other quantities are unchecked. Measured with Dy alone, in other stacks: about −0.25 V from a 1 nm cap, of which an unknown share reached the interface (Van Elshocht et al., Journal of Vacuum Science and Technology B 27, 209, 2009). No measured shift was compared for Nb.", "limits": "There is no silicon channel, gate metal or fixed charge, and the layer was put at the interface by hand. The potentials have no explicit long-range electrostatics. PET-MAD's energies favour large dipoles more than r²SCAN's do, so it probably exaggerates differences between layers. The slab's free faces can set its gap. The melt's height is fixed by an assumed volume for each oxide, which the added thickness mostly repeats.", "note": "This is one small glass. Its step scatters from glass to glass by 0.6 to 1.2 V, depending on the layer, so only the mean of many is a prediction. A state's shares are as our DFT code divides it among the atoms, and another division would give other shares.", "caution": "Some of these results are doubtful; see the notes after them.", "zero_of_the_shifts": "The blank only adds HfO₂ to HfO₂, which should shift nothing, yet its vacuum step lies 0.26 ± 0.05 V from that of the stack with no layer, for an unknown cause. So the zero of these shifts is unsure by about that much, and those from the blank were mostly more negative than the measured ones.", "threshold_shift_of_all_cells_V": {"mean": -0.32, "standard_error": 0.066, "cells": 128, "mean_from_the_stack_with_no_layer": -0.056}, "r2SCAN": {"vacuum_step_hafnia_less_silica_eV": -1.143, "slab_gap_eV": 3.497, "highest_filled_state_shares": {"O": 0.95, "Si": 0.01, "Hf": 0.01, "Dy": 0.01, "Nb": 0.02}, "lowest_empty_state_shares": {"O": 0.32, "Si": 0.0, "Hf": 0.05, "Dy": 0.0, "Nb": 0.62}, "threshold_shift_V": -0.377, "largest_force_left_eV_per_angstrom": 0.075, "dopants": {"Dy": {"effective_coordination_number": 5.58, "oxygen_bond_angstrom": 2.293, "share_of_its_oxygens_on_Si": 0.32, "share_of_its_oxygens_on_Hf": 0.65}, "Nb": {"effective_coordination_number": 4.72, "oxygen_bond_angstrom": 1.923, "share_of_its_oxygens_on_Si": 0.1, "share_of_its_oxygens_on_Hf": 0.7}}, "Si_O_Si_bridges": 44, "oxygens_on_one_Si": 9, "O_O_bonds": 0}, "structure_from_the_learned_potentials": {"cell_angstrom": [10.5, 10.5, 30.0], "elements": "O Si O Si O O O Si O O Si Si O O Si Si O Si O Si O O O O O O Si O O Si Si O Si O O O O O O O O O Si O Si Si Si Si O O O O O O O O Si Si O O O O Si Si O O Si O O O O Si O O Hf O Hf O O O O O O O Hf Hf O Hf O O O O O O O O O O O Hf O Hf O O O Hf Hf O Hf O Hf O O O O Hf O O O O O Hf Hf Hf O Hf O Hf O O O O O Hf Hf O Hf Hf Hf O Hf O Hf O O O Dy Dy O O Nb O O O O Dy O Dy O O Nb Dy O Dy O O", "tags": "1001101011100111000101100011100111001000000110010111100010001011001111101211211111111112221221112222222121112221222121212221111122212112222111221111111111111111111111", "positions_angstrom": [[5.996, 1.518, 12.669], [8.084, 5.656, 6.888], [2.458, 1.23, 8.085], [1.477, 2.231, 11.305], [4.088, 6.055, 10.18], [4.621, 7.228, 5.793], [2.327, 3.02, 10.169], [8.967, 0.831, 7.473], [6.245, 8.636, 15.915], [6.308, 0.487, 14.826], [3.009, 3.599, 13.28], [7.81, 8.662, 7.09], [7.625, 8.585, 8.723], [8.99, 4.746, 10.686], [3.156, 6.224, 11.491], [6.522, 9.14, 9.857], [8.011, 5.58, 8.517], [2.859, 3.557, 6.056], [8.404, 7.239, 6.561], [5.372, 7.858, 12.44], [5.014, 1.647, 7.531], [1.369, 7.77, 20.903], [9.018, 4.268, 13.325], [6.356, 9.006, 6.458], [0.539, 3.223, 8.253], [4.599, 8.04, 8.257], [6.489, 2.613, 11.517], [0.112, 2.969, 11.693], [3.887, 7.202, 12.519], [5.016, 5.669, 6.208], [3.93, 6.607, 8.683], [8.161, 2.345, 11.652], [1.242, 7.371, 9.519], [9.164, 5.53, 15.743], [9.648, 1.973, 6.524], [4.716, 5.544, 7.785], [1.228, 0.792, 10.65], [10.43, 6.488, 9.241], [6.643, 5.344, 6.123], [5.637, 10.237, 9.047], [2.336, 6.854, 8.441], [2.965, 3.714, 7.667], [6.07, 1.26, 8.678], [6.268, 4.104, 11.986], [5.347, 9.606, 14.974], [10.417, 3.417, 6.734], [4.815, 8.59, 6.728], [8.657, 8.774, 11.625], [9.85, 0.458, 8.767], [9.97, 9.63, 11.205], [4.948, 2.093, 15.97], [2.343, 2.244, 12.663], [1.769, 6.94, 11.008], [3.967, 4.629, 5.46], [7.546, 1.38, 8.031], [0.984, 8.976, 9.332], [5.573, 2.026, 14.297], [3.644, 0.997, 6.942], [3.87, 9.921, 6.512], [9.304, 4.615, 6.504], [2.966, 4.779, 12.184], [1.226, 3.705, 5.752], [8.95, 6.09, 9.802], [9.168, 3.67, 11.847], [8.76, 9.914, 6.685], [3.258, 1.998, 5.696], [0.226, 10.249, 9.931], [5.585, 8.254, 10.84], [6.01, 2.176, 10.026], [6.522, 6.904, 12.962], [8.569, 9.053, 13.201], [2.073, 2.758, 8.619], [0.572, 9.548, 17.099], [3.193, 9.06, 22.718], [7.122, 2.178, 16.654], [4.584, 5.532, 14.959], [1.441, 7.946, 23.003], [9.838, 9.915, 19.578], [6.028, 10.201, 18.481], [3.987, 10.089, 15.688], [8.58, 7.311, 10.875], [3.397, 2.534, 18.564], [6.498, 4.288, 16.911], [1.058, 4.892, 16.719], [3.09, 6.492, 20.437], [3.165, 1.376, 20.342], [3.209, 10.416, 18.538], [10.192, 0.033, 24.106], [8.44, 4.13, 24.532], [4.939, 4.13, 24.539], [0.391, 7.344, 18.648], [8.443, 1.324, 24.481], [1.444, 9.384, 24.53], [4.876, 7.794, 20.913], [8.9, 3.106, 16.878], [8.531, 2.102, 20.822], [10.191, 9.06, 22.717], [8.44, 9.382, 24.532], [4.941, 6.573, 24.482], [3.193, 5.28, 24.108], [10.188, 1.283, 22.521], [3.193, 0.029, 24.109], [1.438, 6.574, 24.475], [7.001, 5.021, 19.244], [1.437, 1.326, 24.478], [7.363, 8.916, 17.474], [10.288, 6.391, 20.293], [9.674, 1.416, 14.882], [6.692, 0.031, 24.108], [3.194, 3.81, 22.717], [8.44, 2.695, 23.006], [2.22, 7.087, 15.739], [6.687, 3.811, 22.719], [3.193, 1.283, 22.526], [4.942, 9.381, 24.535], [10.296, 1.158, 20.406], [6.686, 6.534, 22.526], [5.22, 9.145, 13.439], [6.689, 9.062, 22.716], [8.431, 7.248, 20.772], [10.191, 6.532, 22.522], [8.44, 7.946, 23.006], [6.69, 5.279, 24.11], [1.198, 9.158, 19.09], [6.321, 2.327, 18.467], [10.263, 0.844, 16.782], [3.139, 7.939, 18.982], [8.287, 5.078, 17.536], [1.444, 4.132, 24.532], [3.192, 6.534, 22.524], [4.945, 1.324, 24.484], [6.986, 2.819, 14.643], [8.443, 6.571, 24.476], [3.377, 1.128, 16.858], [5.175, 4.021, 18.635], [10.192, 3.808, 22.717], [4.941, 7.943, 23.007], [1.443, 2.694, 23.004], [10.192, 5.28, 24.105], [3.664, 5.008, 17.64], [6.554, 6.543, 20.383], [1.484, 2.528, 20.803], [4.94, 2.693, 23.009], [6.69, 1.285, 22.524], [9.734, 4.928, 19.01], [2.116, 4.144, 14.53], [0.14, 7.065, 16.534], [8.191, 0.67, 13.421], [1.608, 1.746, 16.323], [8.444, 7.261, 17.476], [3.016, 5.461, 15.875], [0.142, 1.845, 18.529], [4.454, 3.112, 13.774], [4.698, 10.375, 20.694], [1.629, 0.01, 20.551], [10.308, 3.734, 15.096], [4.896, 2.538, 20.812], [6.639, 5.05, 13.916], [4.71, 5.32, 20.176], [8.216, 0.296, 17.03], [4.675, 9.123, 19.33], [1.295, 3.773, 18.585], [7.517, 9.801, 10.972], [6.602, 1.206, 20.292], [6.159, 7.811, 18.827], [1.594, 5.245, 20.207]]}, "structure_after_r2SCAN": {"cell_angstrom": [10.5, 10.5, 30.0], "elements": "O Si O Si O O O Si O O Si Si O O Si Si O Si O Si O O O O O O Si O O Si Si O Si O O O O O O O O O Si O Si Si Si Si O O O O O O O O Si Si O O O O Si Si O O Si O O O O Si O O Hf O Hf O O O O O O O Hf Hf O Hf O O O O O O O O O O O Hf O Hf O O O Hf Hf O Hf O Hf O O O O Hf O O O O O Hf Hf Hf O Hf O Hf O O O O O Hf Hf O Hf Hf Hf O Hf O Hf O O O Dy Dy O O Nb O O O O Dy O Dy O O Nb Dy O Dy O O", "tags": "1001101011100111000101100011100111001000000110010111100010001011001111101211211111111112221221112222222121112221222121212221111122212112222111221111111111111111111111", "positions_angstrom": [[5.924, 1.523, 12.555], [8.084, 5.656, 6.888], [2.458, 1.23, 8.085], [1.483, 2.175, 11.311], [4.055, 6.027, 10.173], [4.621, 7.228, 5.793], [2.291, 3.001, 10.172], [8.967, 0.831, 7.473], [6.31, 8.577, 15.759], [6.293, 0.474, 14.735], [2.99, 3.604, 13.212], [7.81, 8.662, 7.09], [7.625, 8.585, 8.723], [9.11, 4.628, 10.563], [3.116, 6.232, 11.475], [6.507, 9.115, 9.844], [8.011, 5.58, 8.517], [2.859, 3.557, 6.056], [8.404, 7.239, 6.561], [5.378, 7.807, 12.379], [5.014, 1.647, 7.531], [1.191, 7.6, 20.629], [8.962, 4.237, 13.196], [6.356, 9.006, 6.458], [0.539, 3.223, 8.253], [4.599, 8.04, 8.257], [6.491, 2.646, 11.451], [0.118, 2.872, 11.782], [3.884, 7.182, 12.502], [5.016, 5.669, 6.208], [3.93, 6.607, 8.683], [8.149, 2.263, 11.548], [1.237, 7.377, 9.507], [8.771, 5.353, 15.495], [9.648, 1.973, 6.524], [4.716, 5.544, 7.785], [1.214, 0.741, 10.666], [10.43, 6.488, 9.241], [6.643, 5.344, 6.123], [5.637, 10.237, 9.047], [2.336, 6.854, 8.441], [2.965, 3.714, 7.667], [6.07, 1.26, 8.678], [6.402, 4.134, 11.937], [5.382, 9.554, 14.862], [10.417, 3.417, 6.734], [4.815, 8.59, 6.728], [8.648, 8.665, 11.621], [9.85, 0.458, 8.767], [9.913, 9.581, 11.173], [4.741, 2.014, 15.69], [2.418, 2.195, 12.615], [1.753, 6.987, 11.004], [3.967, 4.629, 5.46], [7.546, 1.38, 8.031], [0.984, 8.976, 9.332], [5.491, 2.065, 14.133], [3.644, 0.997, 6.942], [3.87, 9.921, 6.512], [9.304, 4.615, 6.504], [2.819, 4.802, 12.15], [1.226, 3.705, 5.752], [8.973, 6.027, 9.789], [9.161, 3.581, 11.76], [8.76, 9.914, 6.685], [3.258, 1.998, 5.696], [0.201, 10.226, 9.932], [5.572, 8.18, 10.771], [5.975, 2.223, 9.976], [6.516, 6.865, 12.924], [8.575, 8.928, 13.194], [2.073, 2.758, 8.619], [0.375, 9.333, 16.832], [2.998, 8.865, 22.448], [7.008, 1.972, 16.46], [4.465, 5.566, 14.989], [1.246, 7.751, 22.734], [9.636, 9.724, 19.266], [5.948, 10.001, 18.336], [3.996, 9.929, 15.576], [8.569, 7.212, 10.874], [3.222, 2.338, 18.307], [6.28, 4.16, 16.769], [0.742, 4.801, 16.514], [2.903, 6.298, 20.158], [2.967, 1.173, 20.082], [3.054, 10.235, 18.287], [9.997, -0.162, 23.837], [8.245, 3.935, 24.263], [4.744, 3.935, 24.27], [0.239, 7.143, 18.38], [8.248, 1.129, 24.212], [1.248, 9.189, 24.26], [4.682, 7.624, 20.645], [8.735, 2.958, 16.721], [8.347, 1.902, 20.546], [9.996, 8.865, 22.447], [8.245, 9.187, 24.262], [4.746, 6.378, 24.213], [2.998, 5.085, 23.839], [9.993, 1.088, 22.252], [2.998, -0.166, 23.839], [1.243, 6.379, 24.206], [6.834, 4.772, 19.111], [1.242, 1.131, 24.209], [7.328, 8.762, 17.398], [10.097, 6.225, 20.041], [9.504, 1.306, 14.706], [6.496, -0.164, 23.839], [2.999, 3.615, 22.448], [8.244, 2.5, 22.737], [2.01, 6.989, 15.607], [6.492, 3.616, 22.449], [2.998, 1.088, 22.257], [4.747, 9.186, 24.266], [10.11, 0.963, 20.129], [6.491, 6.339, 22.257], [5.281, 9.154, 13.305], [6.494, 8.867, 22.447], [8.24, 7.108, 20.514], [9.996, 6.337, 22.252], [8.245, 7.75, 22.736], [6.495, 5.084, 23.841], [1.034, 8.953, 18.814], [6.087, 2.114, 18.204], [10.139, 0.656, 16.563], [2.976, 7.753, 18.7], [8.09, 4.877, 17.39], [1.249, 3.937, 24.262], [2.997, 6.338, 22.255], [4.75, 1.129, 24.215], [6.913, 2.794, 14.531], [8.248, 6.376, 24.206], [3.238, 0.99, 16.629], [4.976, 3.831, 18.449], [9.997, 3.613, 22.447], [4.746, 7.748, 22.738], [1.248, 2.499, 22.735], [9.997, 5.085, 23.836], [3.336, 4.832, 17.577], [6.372, 6.362, 20.132], [1.295, 2.331, 20.538], [4.745, 2.498, 22.739], [6.495, 1.09, 22.255], [9.552, 4.722, 18.847], [2.07, 4.031, 14.482], [-0.104, 6.898, 16.268], [8.076, 0.543, 13.247], [1.472, 1.525, 16.044], [8.298, 7.037, 17.362], [2.864, 5.4, 15.773], [0.026, 1.676, 18.273], [4.503, 3.269, 13.591], [4.5, 10.186, 20.451], [1.426, -0.189, 20.278], [10.128, 3.583, 14.95], [4.704, 2.357, 20.533], [6.768, 5.057, 13.969], [4.542, 5.153, 19.971], [8.101, 0.169, 16.886], [4.506, 8.93, 19.087], [1.132, 3.649, 18.368], [7.482, 9.719, 11.019], [6.413, 1.022, 20.037], [5.961, 7.598, 18.554], [1.391, 5.07, 20.01]]}, "notes_on_the_results": {"known_limit": "Where our DFT code holds a lanthanide's 4f shell in the core, it uses pslibrary's PAW files with an added f projector. That projector was set by agreement with VASP, so a repeat in VASP isn't wholly independent. "}, "run_times": ["melt and quench of 2 cells with the learned potential PET-MAD, 64 runs (166 atoms): 2,020 to 5,031 s each on 4 vCPUs (AMD EPYC, Intel Xeon).", "r²SCAN relaxation in our DFT code, 128 runs (166 atoms): 117 to 952 s each on 16 vCPUs (AMD EPYC, Intel Xeon).", "HSE06 single point in our DFT code, 4 runs (166 atoms): 514 to 1,185 s each on 16 vCPUs (AMD EPYC, Intel Xeon)."]}